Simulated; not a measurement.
{"formula": "PdF4", "space_group": "Fdd2", "property": "point defect", "of": {"defect": "interstitial F"}, "method": {"name": "HSE06 supercell at one k-point, with the atoms held where r²SCAN left them after a search in PBEsol, and corrected for its size", "program": "VASP 6.6.1, with our DFT code for the band gap and the permittivities, and pydefect 0.10.1 for the correction"}, "notes": ["Charges from +1 to −1 were calculated, in a supercell of 80 atoms whose images lie 10.8 Å apart. There, at one mean-value k-point, away from Γ, VASP relaxed eleven defect structures with PBEsol, and then, with r²SCAN, the best at each charge that the defect held. A relaxation stops, often at its first step in the second functional, once it is predicted to gain under 4 meV more in the first or 8 meV in the second, and that gain is counted. One that runs out of steps may have up to 50 meV left. The size correction (after Kumagai and Oba) uses a static permittivity of 3.6 to 5.6 by axis.", "Each charge's spin was chosen at a k-point that splits degenerate levels, and in PBEsol unless another came close there, so a higher one may be the true one. Only its likeliest places were calculated, so a lower one may have been missed. Only the nearest neighbours are listed, so longer bonds may be left out.", "In such a compound of Pd, HSE06's gap may be too wide as well as too narrow, and the levels' depths err with it.", "The remaining notes are on the crystal's structure and ground state.", "In our tests on compounds of Rh, Ir, Pd, Pt or Au with oxygen or a halogen, the gap in r²SCAN was typically 30 to 50% narrower than HSE06's, which may itself be too wide."], "caution": "Some of these results are doubtful; see the notes after them.", "values": {"host_band_gap_eV": 2.98, "stable_charges": [1, 0, -1], "transition_levels": [{"charges": "+1/0", "above_valence_band_eV": 0.64, "below_conduction_band_eV": 2.34}, {"charges": "0/-1", "above_valence_band_eV": 2.31, "below_conduction_band_eV": 0.67}]}, "structure": {"cell": {"a": 9.16, "b": 9.426, "c": 5.794}, "sites": [["Pd", "8a", 0, 0, 0], ["F", "16b", 0.1132, 0.0895, 0.7807], ["F", "16b", 0.1144, 0.0915, 0.2589]], "relaxed_in": "r²SCAN", "starting_structure": "a measured one from the Crystallography Open Database"}, "ground_state": {"method": "r²SCAN", "program": "our DFT code", "energy_above_hull_meV_per_atom": 0, "magnetic_order": "none"}, "notes_on_the_results": {"notes": ["VASP then ran HSE06 on three of the defect's structures and on the perfect cell, with the atoms held. Those are the states that were stable in r²SCAN or might become so, and the hybrid hasn't tested any other charge. The valence-band top is the perfect cell's highest level, moved by r²SCAN's step from its k-point to the true top, and the gap of 3.0 eV is HSE06's by our DFT code.", "As the Fermi level rises through the gap, the defect's charge goes from +1 to 0, then −1. (+1/0) lies 0.64 eV above the valence-band top and 2.34 eV below the conduction-band bottom. (0/−1) lies 2.31 eV above the valence-band top and 0.67 eV below the conduction-band bottom.", "Counting from the valence-band top, the study from r²SCAN's energies, in the same gap, has (+1/0) at 1.01 eV; (0/−1) at 2.36 eV.", "At a charge of −1, it has 1 Pd at 1.87 Å and 1 F at 2.18 Å, and 2 F atoms have moved 0.8 Å away from it. At a charge of 0, with one unpaired electron and 90% of the atoms' spin on two F, it has 1 Pd at 1.88 Å and 2 F at 1.91 to 2.29 Å, and one F atom has moved 0.8 Å away from it. At a charge of +1, it has 2 F at 1.71 to 1.75 Å.", "At a charge of +1, HSE06 leaves a force of 1.3 eV/Å, net of any in the perfect cell, on an atom, so that state might gain up to some tenths of an eV by relaxing.", "Not every starting structure settled in the search for a distortion that traps a hole at a charge of −1, so a lower state at a charge of 0 may have been missed."], "on_the_method": {"known_error": "This sort of defect wasn't checked systematically, but donors' levels deeper than 0.1 eV were 0.3 eV from measured ones on average, and anion vacancies' 0.5 eV."}}, "run_times": {"this_property": ["Our DFT code, r²SCAN single point (10 atoms, 72 k-points): 7 s on 4 vCPUs (AMD EPYC).", "Our DFT code, HSE06 single point with band energies (10 atoms, 5×5×5 k-mesh, bands at 3 k-points): 62 s on 16 vCPUs (AMD EPYC).", "Our DFT code, r²SCAN single point with band energies (10 atoms, 189 k-points, bands at 4 k-points): 12 s on 4 vCPUs (AMD EPYC).", "Our DFT code, r²SCAN DFPT Γ-point phonons, permittivity and Born charges with their ground state (10 atoms, 6×6×6 k-mesh, further k-points of its own for the field's response): 29 s on 16 vCPUs (AMD EPYC).", "pydefect, finite-size charge corrections, 22 runs: 2 to 4 s each on 4 vCPUs, summing to 53 s.", "Its runs, timed or not, include those on the perfect crystal, and the semilocal search for the defect's structures."]}}